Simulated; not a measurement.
{"formula": "SrSnTa2O7", "space_group": "I-4m2", "property": "electronic permittivity and Born charges", "method": {"name": "HSE06 perturbation theory, with the ions held, on the structure from r²SCAN", "program": "dft", "known_error": "In our tests of HSE06 on 19 crystals without moments, the electronic permittivity was typically 2% from the measured one, and at worst 35% too low."}, "notes": ["The indices and the reflectance, at normal incidence, hold well below the gap and above the vibrations, and the polarisability is by Clausius and Mossotti's relation. A single permittivity is a mean over directions, and the single index and the reflectance follow from the mean electronic permittivity. The principal indices are listed lowest first, and the birefringence is their spread.", "Tensors have x along a and y in the plane of a and b, and a Born tensor is that of the atom at its site's listed position, with a row for each direction of the field. An element's sites are numbered in the structure's order.", "The values leave out spin–orbit coupling."], "caution": "Some of these results are doubtful; see the notes after them.", "values": {"electronic_permittivity": 4.66, "refractive_index": 2.16, "principal_refractive_indices": [2.142, 2.142, 2.189], "birefringence": 0.047, "reflectance_below_the_gap": 0.134, "electronic_polarisability_Å3_per_formula_unit": 21.4, "electronic_permittivity_tensor": [[4.59, 0, 0], [0, 4.59, 0], [0, 0, 4.79]], "born_charges_e": [{"site": "Sr", "mean": 2.55, "tensor": [[2.53, 0, 0], [0, 2.53, 0], [0, 0, 2.59]]}, {"site": "Sn", "mean": 3.07, "tensor": [[3.12, 0, 0], [0, 3.12, 0], [0, 0, 2.97]]}, {"site": "Ta", "mean": 7.81, "tensor": [[7.66, 0, 0], [0, 7.86, 0], [0, 0, 7.9]]}, {"site": "O1", "mean": -3.17, "tensor": [[-2.07, 0, 0], [0, -2.07, 0], [0, 0, -5.35]]}, {"site": "O2", "mean": -2.84, "tensor": [[-0.52, 0, 0], [0, -3.42, 0], [0, 0, -4.58]]}, {"site": "O3", "mean": -3.16, "tensor": [[-6.07, 0, 0], [0, -1.62, 0], [0, 0, -1.79]]}, {"site": "O4", "mean": -3.03, "tensor": [[-1.66, 0, 0], [0, -5.81, 0], [0, 0, -1.64]]}]}, "structure": {"cell": {"a": 3.952, "c": 20.946}, "sites": [["Sr", "2a", 0, 0, 0], ["Sn", "2c", 0, 0.5, 0.25], ["Ta", "4e", 0, 0, 0.4007], ["O", "2b", 0, 0, 0.5], ["O", "4e", 0, 0, 0.3099], ["O", "4f", 0, 0.5, 0.0915], ["O", "4f", 0, 0.5, 0.5879]], "relaxed_in": "r²SCAN", "starting_structure": "a calculated one from the Alexandria database"}, "ground_state": {"method": "r²SCAN", "program": "dft", "energy_above_hull_meV_per_atom": 126, "magnetic_order": "none"}, "notes_on_the_results": {"notes": ["Where the gap without exact exchange is narrow or closed, as it is here, HSE06's electronic permittivity can be far off.", "The structure's stability wasn't tested in HSE06. In r²SCAN a vibration at Γ is imaginary, at 63i cm⁻¹.", "The remaining notes are on the crystal's structure and ground state.", "At its size, the gap in r²SCAN is typically 20 to 40% too narrow, by our tests, and can be under half the real one."]}, "run_times": {"this_property": ["HSE06 single point (11 atoms, 25 k-points): 10 s on 16 vCPUs (Intel Xeon).", "HSE06 DFPT permittivity and Born charges with their ground state (11 atoms, 25 k-points, further k-points of its own for the field's response): 32 s on 16 vCPUs (Intel Xeon).", "Together these used 11 vCPU-minutes."]}}